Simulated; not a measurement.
{"formula": "Zr2TeSe2", "space_group": "Immm", "property": "optical response and colour of a metal", "method": {"name": "r²SCAN+rVV10", "program": "dft", "known_error": "In our tests on 21 metals, its reflectance near 633 nm missed the measured one by 4 percentage points in the median, but by 19 to 28 in copper, TiN and AuAl₂, and in an earlier test by 38 in VN."}, "notes": ["The spectrum is that of independent particles, without local fields or spin–orbit coupling. The free electrons' damping isn't calculated, but taken as 0.1 eV. The transitions between bands are smeared by 0.1 eV, and their lifetimes, which would smooth peaks and dips, are left out.", "A reflectance is a flat surface's at normal incidence, and the colour is that of its mirror reflection in daylight. They and ε are means over polarisations. The film is free-standing and has that mean ε, and the sunlight is AM1.5G. The sphere is far smaller than the wavelength, and a value for a range is a mean over photon energy.", "The lowest plasmon is taken as the first energy at which ε₁ rises through zero with an ε₂ under 2, or under 5 if that zero is sharp. The strongest peak of energy loss can lie far higher."], "values": {"unscreened_plasma_energy_of_free_electrons_eV": 4.23, "least_unscreened_plasma_energy_over_polarisations_eV": 2.15, "polarisation_of_plasmon_and_onset": "along b", "lowest_plasmon_eV": 1.61, "interband_onset_eV": null, "width_of_clear_window_above_plasmon_eV": 0.0, "reflectance_percent": {"450 nm": 36, "550 nm": 43, "633 nm": 41, "650 nm": 39}, "permittivity_at_633_nm": {"ε1": 8.2, "ε2": 13}, "interband_ε2": {"0.5 eV": 18, "0.75 eV": 8.2, "1 eV": 5.8, "1.25 eV": 3.1, "1.5 eV": 3.2, "2 eV": 13, "3 eV": 7.3, "5 eV": 7.7}, "colour_CIELAB": {"L*": 71, "a*": -5, "b*": 7, "C*": 8}, "sunlight_absorbed_by_an_opaque_piece_percent": 54, "daylight_through_a_10_nm_film_percent": 35, "width_of_hyperbolic_range_eV": 0.34, "absorption_of_a_small_sphere_in_water_um2_per_um3": {"400 to 700 nm": 20, "700 to 1350 nm": 11}, "mean_interband_ε2_from_800_to_2500_nm": 6.4}, "structure": {"cell": {"a": 3.855, "b": 5.317, "c": 12.122}, "sites": [["Zr", "4i", 0, 0, 0.1811], ["Te", "2b", 0, 0.5, 0.5], ["Se", "4j", 0.5, 0, 0.3398]], "relaxed_in": "r²SCAN+rVV10", "starting_structure": "a calculated one from the Alexandria database"}, "ground_state": {"method": "r²SCAN+rVV10", "program": "dft", "energy_above_hull_meV_per_atom": 99, "magnetic_order": "none"}, "notes_on_the_results": {"notes": ["The free electrons' plasma energy is 4.23 eV (4.0 along a, 5.7 along b and 2.2 along c). The plasmon is given for light polarised along b, where the crystal conducts best. With the transitions between bands, the lowest plasmon lies at 1.61 eV, where that polarisation's ε₁ rises through zero and ε₂, with the free electrons' part, is 2.8. With such a loss a zero counts only if its width is under a fifth of its energy, and this one's width is 0.18 eV, which depends on the assumed damping. By axis, the lowest plasmons are: none under 8 eV (a zero at 1.30 eV is too damped) along a, 1.61 eV along b and none under 8 eV (a zero at 0.86 eV is too damped) along c.", "Up to 8 eV, the mean ε₂ of the transitions between bands has local peaks of 13 at 2.1 eV and 9.2 at 5.4 eV. For light polarised along b, the ε₂ of the transitions between bands is already over 1 at 0.3 eV, the lowest energy that is looked at, so no onset is given. It is over 1 at the plasmon, so no clear window, in which it would stay under 1, opens there.", "At 633 nm, depending on the polarisation, it reflects 39% along a, 38% along b and 45% along c, a contrast of 7 points.", "Between 0.5 and 5 eV, a small sphere of it in water absorbs with its most prominent peak at 1.49 eV, where its cross-section for each volume is 26 μm² per μm³ and ε is −3.6 + 2.4i for the polarisation that absorbs most. By 5 eV that cross-section has risen further, to 38. The sphere's plasmon needs ε₁ near −3.5 and a small ε₂.", "From 1.18 eV to 1.52 eV the crystal is hyperbolic: ε₁ is negative for one polarisation and positive for another, and in both larger in size than ε₂. The loss matters least at 1.38 eV, where ε is 1.9 + 5.2i along a, −7.2 + 2.4i along b and 9.2 + 3.0i along c. Its lower end is set by the positive ε₁, and just beyond it ε is 4.4 + 4.4i along c. Its upper end is set by the negative ε₁, and just beyond it ε is −2.4 + 2.5i along b."]}, "run_times": {"this_property": ["r²SCAN+rVV10 single point with independent-particle optics (5 atoms, 480 k-points, 240-point k-mesh for the optics, 83 bands, k·p interpolation between the k-points): 64 s on 4 vCPUs (Intel Xeon)."]}}